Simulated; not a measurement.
{"formula": "Ba6Rh2Te", "space_group": "P-31m", "property": "magnetic ground state among collinear orders", "method": {"name": "r²SCAN", "program": "dft", "known_error": "On metals with no moment on V to Ni or in an f shell in our tests, it told rightly whether a magnet has a net moment or is an antiferromagnet in 4 of 7, gave moments to 7 of 18 that have no magnetic order, and made weak magnets' moments several times too large. Its competing phases and elements may have used any of our builds. Put on one zero, their energies agreed within 0.13 meV per atom in nine of ten, but about one magnetic run in fifty ended in another state."}, "notes": ["The values with spin–orbit coupling rest on a further run, with no atom moved and the spins started along c. All the others leave it out.", "The polarisation is averaged over about 0.1 eV.", "r²SCAN can give a metal moments that are too large, or that the real one lacks, and can choose the wrong order."], "caution": "Some of these results are doubtful; see the notes after them.", "structure": {"cell": {"a": 7.909, "c": 7.745}, "sites": [["Ba", "6k", 0.3542, 0, 0.2215], ["Rh", "2c", "1/3", "2/3", 0], ["Te", "1b", 0, 0, 0.5]], "relaxed_in": "r²SCAN", "starting_structure": "a calculated one from the Alexandria database"}, "values": {"magnetic_order": "ferromagnetic", "kind_of_order_is_decided_in_this_method": true, "net_moment_μB_per_formula_unit": 0.63, "magnetisation_T": 0.017, "spin_polarisation_at_fermi_level_percent": 0, "with_spin_orbit": {"net_spin_moment_μB_per_formula_unit": 1.52}, "without_it_on_the_same_k_points": {"net_spin_moment_μB_per_formula_unit": 1.52}, "list_of_orders": [{"order": "parallel spins", "energy_meV_per_magnetic_atom": 0}, {"order": "parallel spins with another filling of the orbitals", "energy_meV_per_magnetic_atom": 7.9}, {"order": "no moments", "energy_meV_per_magnetic_atom": 44}]}, "ground_state": {"method": "r²SCAN", "program": "dft", "energy_above_hull_meV_per_atom": 86}, "notes_on_the_results": {"notes": ["By their coarse meshes of k-points, the list's energies can be several meV off.", "The moment lies between the atoms.", "This is the lowest state found from seven collinear starts. The list's distances and energies, per Rh, are from rougher runs with fewer k-points, on the structure relaxed from parallel spins. With the two compared states relaxed and with the full k-points, the best other state lies 34 meV per Rh higher. Most of the moment lies outside the spheres of the atoms that count as magnetic, so these energies aren't couplings between those atoms' spins.", "Its states at the Fermi level have no value with spin–orbit coupling, since the ground state and the further runs with it and without it don't all have the same net moment, which may or may not be the coupling's doing."]}}